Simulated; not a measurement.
{"formula": "Na3GaH6", "space_group": "Cmc2_1", "property": "orbital make-up of the electronic states", "method": {"name": "r²SCAN, with Löwdin's projections of the states", "program": "our DFT code", "known_error": "In our tests on 61 crystals, our DFT code and VASP agreed within 0.05 eV on a centre and 1 point on a share nine times in ten, but another choice of orbitals often changes a share by 10 to 60% of itself, and typically moves a centre by 0.1 eV, or by 0.3 for an early metal's d and 0.7 for a metal's p."}, "notes": ["Our DFT code projects the states on free atoms' orbitals, made orthogonal by Löwdin's method, and our own script averages over energy, so counts and shares are approximate.", "A shell's centre is the mean energy of the middle 80% of its filled states, over all its element's atoms, and its marks are the means around their 10% and 90% points. Its count includes its share of the bonds, so a formally empty shell has one too.", "Energies are from the valence-band top, and states are counted down to −12 eV, or −17 for Ga 4s and Ga 4p. A shell may have gaps between its marks, so its centre is a mean and needn't be a level. Weight in a distant band can pull a mark far out, and the centre too.", "The shares of the highest filled and the lowest empty state are means over any states that are degenerate with them. Those within 0.3 eV can differ, since a flatter band nearby can outweigh that state.", "The remaining notes are on the crystal's structure and ground state.", "The gap in r²SCAN is typically 20 to 30% too narrow, by our tests."], "caution": "Some of these results are doubtful; see the notes after them.", "values": {"filled_shells": {"Ga 4s": {"electrons_per_atom": 0.9, "centre_eV": -7.71, "lower_mark_eV": -7.9, "upper_mark_eV": -7.1}, "Ga 4p": {"electrons_per_atom": 2.1, "centre_eV": -3.25, "lower_mark_eV": -3.8, "upper_mark_eV": -2.8}, "H 1s": {"electrons_per_atom": 1.3, "centre_eV": -2.56, "lower_mark_eV": -6.4, "upper_mark_eV": -0.5}}, "shares_within_0.3_eV_of_the_valence_band_top_percent": {"H 1s": 95, "Ga 4p": 1, "the rest": 4}, "shares_within_0.3_eV_of_the_conduction_band_bottom_percent": {"Ga 4s": 22, "Ga 4p": 13, "H 1s": 11, "the rest": 54}, "shares_of_the_highest_filled_state_percent": {"H 1s": 97, "Ga 4p": 1, "the rest": 2}, "shares_of_the_lowest_empty_state_percent": {"Ga 4s": 23, "Ga 4p": 11, "H 1s": 8, "the rest": 59}}, "structure": {"cell": {"a": 9.339, "b": 10.507, "c": 6.082}, "sites": [["Na", "4a", 0, 0.0632, 0], ["Na", "8b", 0.2151, 0.4021, 0.0208], ["Ga", "4a", 0, 0.3326, 0.5939], ["H", "4a", 0, 0.287, 0.8478], ["H", "4a", 0, 0.4842, 0.6064], ["H", "8b", 0.1403, 0.2857, 0.4744], ["H", "8b", 0.1651, 0.0095, 0.2575]], "relaxed_in": "r²SCAN", "starting_structure": "a calculated one from the Alexandria database"}, "ground_state": {"method": "r²SCAN", "program": "our DFT code", "energy_above_hull_meV_per_atom": 51, "magnetic_order": "none"}, "notes_on_the_results": {"notes": ["The rest of the states lies in shells that aren't named, such as most elements' outer s, or in no orbital, as between the atoms. At the conduction-band bottom it is so large that the named shells are a poor description. Most metals' empty p shells aren't projected on, so their neighbours' counts and shares take in part of that weight."]}, "run_times": {"this_property": ["Our DFT code, r²SCAN single point with density of states (20 atoms, 4×4×4 k-mesh, 576-point k-mesh for the density of states): 43 s on 16 vCPUs (Intel Xeon)."]}}